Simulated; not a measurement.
{"formula": "NaLi4ReO6", "space_group": "C2/m", "property": "band gap", "method": {"name": "HSE06, without phonons or spin–orbit coupling, but for the values that name the coupling", "program": "dft", "known_error": "In our tests on 25 oxides of early transition metals to which it gave 2 to 4 eV, HSE06 missed the measured gap, mostly an edge of absorption, by 0.4 eV on average, and was usually too wide."}, "notes": ["The change that spin–orbit coupling makes to the gap is from HSE06 made self-consistent with it.", "Coordinates of k are in the reciprocal axes of the conventional cell."], "values": {"band_gap_eV": 3.71, "gap_type": "direct", "valence_top_at": "zone-boundary point k = (0, 1, 0)", "conduction_bottom_at": "zone-boundary point k = (0, 1, 0)", "least_direct_gap_eV": 3.71, "band_gap_with_spin_orbit_eV": 3.63, "least_direct_gap_with_spin_orbit_eV": 3.63}, "structure": {"cell": {"a": 5.213, "b": 8.729, "c": 5.132, "beta": 107.13}, "sites": [["Na", "2a", 0, 0, 0], ["Li", "4g", 0, 0.3335, 0], ["Li", "4h", 0, 0.1691, 0.5], ["Re", "2d", 0, 0.5, 0.5], ["O", "4i", 0.2708, 0, 0.7201], ["O", "8j", 0.208, 0.3453, 0.7211]], "relaxed_in": "r²SCAN", "starting_structure": "a calculated one, made by putting other elements into a structure from the Materials Project or the Crystallography Open Database and relaxing it with the learned potential PET-OMat"}, "ground_state": {"method": "r²SCAN", "program": "dft", "energy_above_hull_meV_per_atom": 25, "band_gap_eV": 2.72, "band_gap_with_spin_orbit_eV": 2.63, "magnetic_order": "none"}, "notes_on_the_results": {"notes": ["The valence bands are as high at a point near k = (0.31, 1, −0.45), to within 0.01 eV."]}, "run_times": {"this_property": ["HSE06 single point with band energies, 2 runs (12 atoms): 8 s (36 k-points, bands at 1 k-point) and 16 s (84 k-points, bands at 7 k-points) on 16 vCPUs (Intel Xeon).", "HSE06+SOC single point with band energies (12 atoms, 36 k-points, bands at 1 k-point): 37 s on 16 vCPUs (Intel Xeon).", "Together these used 16 vCPU-minutes."]}}